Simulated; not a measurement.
{"formula": "La3CoGe3", "space_group": "C2/m", "property": "relaxed structure and formation energy", "method": {"name": "r²SCAN", "program": "dft", "known_error": "On magnetic metals in our tests, it missed measured formation enthalpies by 0.08 eV per atom and volumes by 2% on average. Its competing phases and elements may have used any of our builds. Put on one zero, their energies agreed within 0.13 meV per atom in nine of ten, but about one magnetic run in fifty ended in another state."}, "notes": ["A learned potential took the relaxation's first steps, and DFT finished it. No distortion of lower symmetry was looked for, except any that an order of spins or orbitals brings, so the crystal may be unstable against one.", "The hull is built from a list of measured and predicted phases of these elements, in the same method. Most of those were relaxed by a learned potential and then loosely by DFT, which in a few left the potential's cell as it was.", "In our tests the cohesive energies of 22 transition metals missed by 0.4 eV per atom on average, and a compound carries its elements' errors in proportion.", "The states at the Fermi level are averaged over about 0.1 eV.", "A label such as La1 counts that element's sites, in the structure's order.", "The formation energy is relative to double hcp La, ferromagnetic fcc Co (lower in r²SCAN than its usual form) and diamond Ge.", "Our list of phases has no other structure of this formula, so none was compared.", "r²SCAN puts the magnetic metals Cr, Fe and Co too low in energy beside many of their compounds, so one that has been made can seem unstable, most of all where that element is among its competing phases. In our tests, the formation energies of CoSb, Co₂P, Zr₂Co, HfCo₂, FeGe, FeSi and Cr₃Si lay about 0.1 to 0.2 eV per atom above measured ones, but those of Pt's alloys with Cr or Fe (CrPt₃, FePt, FePt₃ and Fe₃Pt) lay about as far below.", "r²SCAN can give a metal moments that are too large, or that the real one lacks, and can choose the wrong order."], "values": {"formation_energy_eV_per_atom": -0.755, "energy_above_hull_meV_per_atom": 58, "cohesive_energy_eV_per_atom": 4.78, "band_gap_eV": 0.0, "states_at_fermi_level_per_eV_per_atom": 0.54, "unenhanced_sommerfeld_coefficient_mJ_per_K2_per_mol_of_atoms": 1.26, "density_g_per_cm3": 6.72, "volume_Å3_per_atom": 24.49, "magnetic_order": "antiferromagnetic", "kind_of_order_is_decided_in_this_method": true, "net_moment_μB_per_formula_unit": 0.0, "dimensions_of_bonding": 3, "is_polar": false, "nearest_neighbours_Å": {"Co–Ge": 2.44, "Ge–Ge": 2.68, "La–Ge": 3.04}, "neighbours": {"La1": "7 Ge at 3.11 to 3.51 Å, 4 Co (2 at 3.12, 1 at 3.20 and 1 at 3.57 Å) and 4 La (1 at 3.61, 2 at 3.93 and 1 at 3.95 Å)", "La2": "7 Ge at 3.14 to 3.30 Å and 6 La at 3.82 to 4.00 Å", "La3": "6 Ge at 3.04 to 3.45 Å, 2 Co at 3.47 Å and 6 La at 3.82 to 3.95 Å", "Co": "4 Ge (1 at 2.44, 2 at 2.48 and 1 at 2.53 Å), 6 La at 3.12 to 3.57 Å and 2 Co at 3.37 Å", "Ge1": "3 Co (1 at 2.44 and 2 at 2.48 Å), 6 La at 3.04 to 3.51 Å and 1 Ge at 3.48 Å", "Ge2": "2 Ge at 2.68 and 2.71 Å (106° apart) and 7 La at 3.12 to 3.30 Å", "Ge3": "1 Co at 2.53 Å, 1 Ge at 2.71 Å (Co–Ge–Ge 118°) and 7 La at 3.11 to 3.45 Å"}, "lowest_mixture_of_other_formulas": [{"formula": "La4Ge3", "space_group": "I-43d", "share_of_atoms": 0.5, "formation_energy_eV_per_atom": -0.974, "structure_is_by_analogy": true}, {"formula": "LaCo2Ge2", "space_group": "I4/mmm", "share_of_atoms": 0.357, "formation_energy_eV_per_atom": -0.537, "structure_is_from": "the Materials Project"}, {"formula": "LaGe", "space_group": "Cmcm", "share_of_atoms": 0.143, "formation_energy_eV_per_atom": -0.942, "structure_is_from": "the Materials Project"}], "energy_above_that_mixture_meV_per_atom": 58}, "structure": {"cell": {"a": 11.494, "b": 4.41, "c": 14.516, "beta": 111.27}, "sites": [["La", "4i", 0.0328, 0, 0.3874], ["La", "4i", 0.1027, 0, 0.9198], ["La", "4i", 0.2484, 0, 0.2281], ["Co", "4i", 0.2668, 0, 0.5917], ["Ge", "4i", 0.3377, 0, 0.4523], ["Ge", "4i", 0.3906, 0, 0.9239], ["Ge", "4i", 0.4453, 0, 0.757]], "relaxed_in": "r²SCAN", "before_relaxation": {"source": "a calculated one from the Alexandria database", "space_group": "C2/m", "cell": {"a": 11.414, "b": 4.334, "c": 14.509, "beta": 109.96}, "sites": [["La", "4i", 0.0283, 0, 0.3889], ["La", "4i", 0.1047, 0, 0.9196], ["La", "4i", 0.2468, 0, 0.2355], ["Co", "4i", 0.2622, 0, 0.6092], ["Ge", "4i", 0.3275, 0, 0.4584], ["Ge", "4i", 0.3922, 0, 0.9244], ["Ge", "4i", 0.4526, 0, 0.7595]]}}, "run_times": {"relaxation_and_ground_state": ["The learned potential PET-OMat, first guess at the structure, which DFT may not use (14 atoms): 7 s on 4 vCPUs (Intel Xeon).", "r²SCAN single point, 2 runs (14 atoms, spin-polarised): 83 s (36 k-points) and 3.5 min (288 k-points) on 4 vCPUs (Intel Xeon 6975P-C).", "r²SCAN single point, 28 runs: from 12 s (14 atoms, 144 k-points, light settings) to 87 s (28 atoms, 144 k-points, spin-polarised) on 16 vCPUs (AMD EPYC), summing to 19 min.", "r²SCAN relaxation (14 atoms, 144 k-points, spin-polarised, 9 steps): 9 s on one H100 GPU.", "r²SCAN relaxation, 2 runs (spin-polarised): 43 s (14 atoms, 120 k-points, 6 steps) and 1.9 min (28 atoms, 60 k-points, 11 steps) on 16 vCPUs (AMD EPYC).", "r²SCAN single point with band energies (28 atoms, 144 k-points, bands at 127 k-points, spin-polarised): 2.8 min on 16 vCPUs (AMD EPYC).", "Together these used 6.8 vCPU-hours and 9 s of an H100."]}}